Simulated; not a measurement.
{"formula": "KZn2(BO3)Cl2", "space_group": "R32", "property": "point defect", "of": {"defect": "Cl vacancy"}, "method": {"name": "HSE06 supercell at one k-point, with the atoms held where r²SCAN left them after a search in PBEsol, and corrected for its size", "program": "VASP 6.6.1, with our DFT code for the band gap and the permittivities, and pydefect 0.10.1 for the correction", "known_error": "Seven anion vacancies' levels were 0.5 eV from measured ones on average."}, "notes": ["Charges from +1 to −1 were calculated, in a supercell of 54 atoms whose images lie 9.9 Å apart. There, at one mean-value k-point, away from Γ, VASP relaxed five defect structures with PBEsol, and then, with r²SCAN, the best at each charge that the defect held. A relaxation stops, often at its first step in the second functional, once it is predicted to gain under 4 meV more in the first or 8 meV in the second, and that gain is counted. One that runs out of steps may have up to 50 meV left. The size correction (after Kumagai and Oba) uses a static permittivity of 4.6 to 5.6 by axis.", "The remaining notes are on the crystal's structure and ground state.", "The gap in r²SCAN is typically 20 to 30% too narrow, by our tests."], "caution": "Some of these results are doubtful; see the notes after them.", "values": {"host_band_gap_eV": 5.59, "stable_charges": [1, 0, -1], "transition_levels": [{"charges": "+1/0", "above_valence_band_eV": 4.07, "below_conduction_band_eV": 1.52}, {"charges": "0/-1", "above_valence_band_eV": 4.65, "below_conduction_band_eV": 0.94}]}, "structure": {"cell": {"a": 4.948, "c": 26.383}, "sites": [["K", "3a", 0, 0, 0], ["Zn", "6c", 0, 0, 0.1944], ["B", "3b", 0, 0, 0.5], ["O", "9e", 0.2774, 0, 0.5], ["Cl", "6c", 0, 0, 0.2798]], "relaxed_in": "r²SCAN", "starting_structure": "a calculated one from the Materials Project"}, "ground_state": {"method": "r²SCAN", "program": "our DFT code", "energy_above_hull_meV_per_atom": 0, "magnetic_order": "none"}, "notes_on_the_results": {"notes": ["VASP then ran HSE06 on three of the defect's structures and on the perfect cell, with the atoms held. Those are the states that were stable in r²SCAN or might become so, and the hybrid hasn't tested any other charge. The valence-band top is the perfect cell's highest level, moved by r²SCAN's step from its k-point to the true top, and the gap of 5.6 eV is HSE06's by our DFT code.", "As the Fermi level rises through the gap, the defect's charge goes from +1 to 0, then −1. (+1/0) lies 4.07 eV above the valence-band top and 1.52 eV below the conduction-band bottom. (0/−1) lies 4.65 eV above the valence-band top and 0.94 eV below the conduction-band bottom.", "Counting from the valence-band top, the study from r²SCAN's energies, in the same gap, has (+1/0) at 3.96 eV; (0/−1) at 4.60 eV.", "At a charge of +1, its nearest Zn (at first 2.25 Å away) moves about 0.6 Å outwards. At a charge of 0, with one unpaired electron and 61% of the atoms' spin on one Zn, its nearest Zn (at first 2.25 Å away) moves about 0.3 Å inwards. At a charge of −1, its nearest Zn (at first 2.25 Å away) moves about 0.7 Å inwards.", "HSE06 often makes so wide a gap too narrow, by a few tenths of an eV or, in the widest, by over 2 eV, so levels may lie further from one edge or both than is given, and one just inside the true gap may be missed."]}, "run_times": {"this_property": ["Our DFT code, r²SCAN single point (9 atoms, 50 k-points): 5 s on 4 vCPUs (AMD EPYC).", "Our DFT code, HSE06 single point with band energies (9 atoms, 32 k-points, bands at 1 k-point): 23 s on 16 vCPUs (AMD EPYC).", "Our DFT code, r²SCAN single point with band energies (9 atoms, 108 k-points, bands at 4 k-points): 5 s on 4 vCPUs (AMD EPYC).", "Our DFT code, r²SCAN DFPT Γ-point phonons, permittivity and Born charges with their ground state (9 atoms, 50 k-points, further k-points of its own for the field's response): 16 s on 16 vCPUs (AMD EPYC).", "pydefect, finite-size charge corrections, 6 runs: 2 to 3 s each on 4 vCPUs, summing to 14 s.", "Its runs, timed or not, include those on the perfect crystal, and the semilocal search for the defect's structures."]}}